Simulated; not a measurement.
{"formula": "SrFeRuO6", "space_group": "P312", "property": "relaxed structure and formation energy", "method": {"name": "r²SCAN+U (U = 2.5 eV on Fe)", "program": "dft", "known_error": "On oxides and halides with a U in our tests, it missed measured formation enthalpies by 0.03 eV per atom and volumes by 1% on average. Its competing phases and elements may have used any of our builds. Put on one zero, their energies agreed within 0.13 meV per atom in nine of ten, but about one magnetic run in fifty ended in another state."}, "notes": ["A learned potential took the relaxation's first steps, and DFT finished it. No distortion of lower symmetry was looked for, except any that an order of spins or orbitals brings, so the crystal may be unstable against one.", "The hull is built from a list of measured and predicted phases of these elements, in the same method. Most of those were relaxed by a learned potential and then loosely by DFT, which in a few left the potential's cell as it was.", "The energies of the metals with a U, and of O₂, F₂ and Cl₂, each have a shift that is fitted to measured formation enthalpies.", "The formation energy is relative to fcc Sr (ferromagnetic in r²SCAN, unlike the real metal; the moments lower that metal by about 8 meV per Sr atom), Fe's fitted energy, hcp Ru and O₂'s fitted energy.", "Our list of phases has no other structure of this formula, so none was compared.", "Its gap is called direct or indirect in the zone of the magnetic cell, which is twice as large as the crystal's primitive cell and folds its bands.", "The calculation leaves out spin–orbit coupling, which is strong on Ru, and can change or remove the moments, and with them the order and any gap.", "r²SCAN+U can choose the wrong magnetic order, or give one to a crystal that really has none."], "caution": "Some of these results are doubtful; see the notes after them.", "values": {"formation_energy_eV_per_atom": -1.678, "energy_above_hull_meV_per_atom": 74, "band_gap_eV": 0.53, "gap_is_direct": true, "least_direct_gap_eV": 0.53, "density_g_per_cm3": 4.8, "volume_Å3_per_atom": 13.09, "magnetic_order": "antiferromagnetic", "kind_of_order_is_decided_in_this_method": true, "net_moment_μB_per_formula_unit": 0.0, "dimensions_of_bonding": 3, "is_polar": false, "nearest_neighbours_Å": {"Fe–O": 1.85, "Ru–O": 1.93, "Sr–O": 2.51}, "neighbours": {"Sr": "6 O at 2.51 Å [SrO₆ octahedron, angles 83 to 99°]", "Fe": "6 O at 1.85 Å [FeO₆ octahedron, angles 81 to 97°]", "Ru": "6 O at 1.93 Å [RuO₆ octahedron, angles 77 to 97°]", "O": "1 Fe at 1.85 Å, 1 Ru at 1.93 Å (Fe–O–Ru 101°) and 1 Sr at 2.51 Å"}, "shortest_distances_of_other_pairs_Å": {"Fe–Ru": 2.92, "Sr–Fe": 3.95, "Sr–Ru": 3.95}, "lowest_mixture_of_other_formulas": [{"formula": "Sr2FeRuO6", "space_group": "I4/m", "share_of_atoms": 0.37, "formation_energy_eV_per_atom": -2.29, "structure_is_from": "our own calculations"}, {"formula": "SrRu2O6", "space_group": "P-31m", "share_of_atoms": 0.333, "formation_energy_eV_per_atom": -1.764, "structure_is_from": "the Materials Project"}, {"formula": "Fe2O3", "space_group": "R-3c", "share_of_atoms": 0.185, "formation_energy_eV_per_atom": -1.703, "structure_is_from": "the Materials Project"}, {"formula": "O2", "share_of_atoms": 0.111}], "energy_above_that_mixture_meV_per_atom": 74}, "structure": {"cell": {"a": 5.055, "c": 5.324}, "sites": [["Sr", "1a", 0, 0, 0], ["Fe", "1d", "1/3", "2/3", 0.5], ["Ru", "1f", "2/3", "1/3", 0.5], ["O", "6l", 0.3749, -0.0121, 0.6965]], "relaxed_in": "r²SCAN+U (U = 2.5 eV on Fe)", "before_relaxation": {"source": "a calculated one from the Alexandria database", "space_group": "P312", "cell": {"a": 5.234, "c": 5.362}, "sites": [["Sr", "1a", 0, 0, 0], ["Fe", "1d", "1/3", "2/3", 0.5], ["Ru", "1f", "2/3", "1/3", 0.5], ["O", "6l", 0.3857, 0.0142, 0.7006]]}}, "notes_on_the_results": {"notes": ["Through its 6 O, Sr shares corners with 6 Fe and 6 Ru. Through its 6 O, Fe shares edges with 3 Ru, and corners with 6 Sr. Through its 6 O, Ru shares edges with 3 Fe, and corners with 6 Sr.", "Occupations of the d shells' natural orbitals, out of 1 for each spin, with U = 2.5 eV on Fe: Fe, majority 0.99 × 3, 0.66 × 2 and minority 0.42 × 2, 0.28 × 2, 0.19.", "The crystal has moments on Ru, which has no U, and in our tests on such compounds the gap in r²SCAN+U was typically a third of HSE06's."]}, "run_times": {"relaxation_and_ground_state": ["The learned potential PET-OMat, first guess at the structure, which DFT may not use (9 atoms): 16 s on 4 vCPUs (AMD EPYC).", "r²SCAN+U single point, 19 runs: from 7 s (9 atoms, 5×5×5 k-mesh, light settings) to 33 s (9 atoms, 8×8×8 k-mesh, spin-polarised) on 4 vCPUs (AMD EPYC), summing to 5.0 min.", "r²SCAN+U single point, 6 runs (18 atoms, spin-polarised): from 11 s (90 k-points, light settings) to 17 s (96 k-points, light settings) on 16 vCPUs (AMD EPYC), summing to 82 s.", "r²SCAN+U search for the lowest filling of the orbitals (9 atoms, 3×3×3 k-mesh, spin-polarised, light settings): 12 s on 4 vCPUs (AMD EPYC).", "r²SCAN+U relaxation, 4 runs: from 7 s (9 atoms, 448 k-points, 3 steps) to 38 s (9 atoms, 7×7×7 k-mesh, spin-polarised, 13 steps) on 16 vCPUs (AMD EPYC), summing to 77 s.", "r²SCAN+U relaxation (9 atoms, 6×6×6 k-mesh, 6 steps): 23 s on 4 vCPUs (AMD EPYC).", "r²SCAN+U single point with band energies, 3 runs (18 atoms, 256 k-points, spin-polarised): from 15 s (bands at 14 k-points) to 36 s (bands at 87 k-points) on 16 vCPUs (AMD EPYC), summing to 74 s.", "Together these used 86 vCPU-minutes."]}}